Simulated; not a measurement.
{"formula": "CaPtNpO6", "space_group": "P-31c", "property": "orbital make-up of the electronic states", "method": {"name": "r²SCAN, with Löwdin's projections of the states", "program": "our DFT code", "known_error": "In our tests on 61 crystals, our DFT code and VASP agreed within 0.05 eV on a centre and 1 point on a share nine times in ten, but another choice of orbitals often changes a share by 10 to 60% of itself, and typically moves a centre by 0.1 eV, or by 0.3 for an early metal's d and 0.7 for a metal's p."}, "notes": ["Our DFT code projects the states on free atoms' orbitals, made orthogonal by Löwdin's method, and our own script averages over energy, so counts and shares are approximate.", "A shell's centre is the mean energy of the middle 80% of its filled states, over all its element's atoms, and its marks are the means around their 10% and 90% points. Its count includes its share of the bonds, so a formally empty shell has one too.", "What a shell has below the lowest energy that is counted, as in the 2s bands of N, O and F, is left out, so its count can be short.", "Energies are from the valence-band top, and states are counted down to −12 eV. A shell may have gaps between its marks, so its centre is a mean and needn't be a level. Weight in a distant band can pull a mark far out, and the centre too.", "In reality the 5f states of Np are much changed by spin–orbit coupling and by correlation, which are left out, so their figures are only a rough guide.", "The shares of the highest filled and the lowest empty state are means over any states that are degenerate with them. Those within 0.3 eV can differ, since a flatter band nearby can outweigh that state.", "The rest of the states lies in shells that aren't named, such as most elements' outer s, or in no orbital, as between the atoms. Most metals' empty p shells aren't projected on, so their neighbours' counts and shares take in part of that weight.", "The empty d shell of Ca is projected on for the shares, and not for the counts.", "The d shells of Ca and Np are wide enough to take in part of the neighbours' states, so their weight in the filled states can be too high.", "These states are calculated without spin–orbit coupling, which would split Pt 5d.", "The remaining notes are on the crystal's structure and ground state.", "A partly filled 5f shell has several states in r²SCAN, and a calculation can end in one that is up to 0.1 eV per atom above the lowest, with another gap and another ranking of the magnetic orders.", "The ground state's moments on neptunium are the spins alone, without the orbital moments that spin–orbit coupling brings. The real moments on neptunium, and their order, may be quite different, or they may vanish.", "r²SCAN puts the filled 5f levels of neptunium too high and the empty ones too low, so the real gap may be much wider than r²SCAN's, as it was by 1.5 to 2 eV in our tests of three dioxides.", "With spin–orbit coupling a gap in r²SCAN is usually too narrow, so it needn't be nearer the real one than the gap without.", "r²SCAN can choose the wrong magnetic order, or give one to a crystal that really has none."], "caution": "The crystal's structure or ground state is in some doubt; see the notes after the results.", "structure": {"cell": {"a": 5.283, "c": 10.284}, "sites": [["Ca", "2b", 0, 0, 0], ["Pt", "2c", "1/3", "2/3", 0.25], ["Np", "2d", "2/3", "1/3", 0.25], ["O", "12i", 0.0089, 0.3569, 0.1408]], "relaxed_in": "r²SCAN", "starting_structure": "a calculated one from the Alexandria database"}, "values": {"filled_shells": {"Pt 5d": {"electrons_per_atom": 7.5, "centre_eV": -3.93, "lower_mark_eV": -6.0, "upper_mark_eV": -0.4}, "Np 6d": {"electrons_per_atom": 1.6, "centre_eV": -4.26, "lower_mark_eV": -6.0, "upper_mark_eV": -1.9}, "Np 5f": {"electrons_per_atom": 3.6, "centre_eV": -1.63, "lower_mark_eV": -3.9, "upper_mark_eV": -0.2}, "O 2p": {"electrons_per_atom": 4.7, "centre_eV": -3.04, "lower_mark_eV": -5.7, "upper_mark_eV": -0.9}}, "shares_within_0.3_eV_of_the_valence_band_top_percent": {"Np 5f": 43, "O 2p": 35, "Pt 5d": 18, "Ca 3d": 1, "the rest": 2}, "shares_within_0.3_eV_of_the_conduction_band_bottom_percent": {"Np 5f": 75, "O 2p": 14, "Pt 5d": 9, "Ca 3d": 1, "the rest": 2}, "shares_of_the_highest_filled_state_percent": {"O 2p": 63, "Pt 5d": 28, "Np 5f": 4, "Np 6d": 1, "the rest": 4}, "shares_of_the_lowest_empty_state_percent": {"Np 5f": 76, "O 2p": 11, "Pt 5d": 9, "Ca 3d": 2, "Np 6d": 1, "the rest": 2}, "other_spins_edge_below_the_valence_band_top_eV": 0.03, "other_spins_edge_above_the_conduction_band_bottom_eV": 0.09, "top_and_bottom_have_opposite_spins": true}, "ground_state": {"method": "r²SCAN", "program": "our DFT code", "energy_above_hull_meV_per_atom": 33, "magnetic_order": "ferromagnetic", "kind_of_order_is_decided_in_this_method": false}, "notes_on_the_results": {"notes": ["The remaining notes are on the crystal's structure and ground state.", "The magnetic order is undecided, since the lowest states are too close to rank with confidence."]}, "run_times": {"this_property": ["Our DFT code, r²SCAN single point with density of states, 2 runs (18 atoms, 108 k-points, 864-point k-mesh for the density of states, spin-polarised): 42 to 43 s each on 16 vCPUs (Intel Xeon).", "Of these, the runs added for the analysis of the shells (methods run: r²SCAN) used 11 vCPU-minutes.", "Of these, the runs added for the analysis of the band edges (methods run: r²SCAN) used 11 vCPU-minutes.", "A calculation may also rest on runs that weren't added for it."]}}